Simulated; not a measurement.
{"material": "Pd₂Ge on CdTe(110)", "family": "semiconductors under one contact", "design": {"semiconductor": "CdTe", "face": "(110)", "contact": "Pd2Ge"}, "name": "Pd₂Ge on CdTe(110)", "semiconductor": "CdTe", "semiconductor_face": "(110)", "contact": "Pd2Ge", "contact_structure": "Fe₂P type", "contact_space_group": "P-62m", "spin": "none, so any magnetic order is left out", "terminating_element": null, "segregated_element": null, "method": "Periodic cells of alternating semiconductor and contact, each with two interfaces and its own orientation of the contact, which takes the strain. The learned potential PET-MAD chose each cell's endings and arrangement. Our DFT code then relaxed all but the semiconductor's middle in r²SCAN (PAW, 480 eV). A barrier joins r²SCAN's Fermi level to the bulk's HSE06 band edges through the electrostatic potential in that middle, with spin–orbit coupling in the valence edge. It and the interface energy are means of the cell's two interfaces. The interface energy is against the bulk semiconductor and the strained contact, whose strain energy is the learned potential's, at the chemical potentials given, which are in the middle of any range that is left free, and against the pure element for any added atoms. That with no reservoir has each cell at the potentials that favour it least, of those that the two crystals allow. A relaxation has settled once its forces are under 0.12 eV/Å and the next step promises under 0.03 eV, or once they are under 0.35 eV/Å and two steps have gained under 0.03 eV.", "check_against_measurements": {"summary": "The calculated electron barriers were compared with 84 published values, for cleanly laid metals and a few silicides on 16 semiconductors, and their difference between two semiconductors under one contact was 0.42 eV off (root mean square), or 0.38 eV without two partly finished cases. Diamond, SiC, GaN and ZnO were then set aside, as their barriers had been 0.6 to 1.2 eV off in separate checks of changing the contact, and on the other eleven it was 0.30 eV off, against 0.58 eV for predicting none, with barriers that were 0.16 eV too low on average, and nearly 0.4 eV on ZnS, ZnTe and CdTe. The difference between two contacts on one III–V crystal was worse than predicting none, and so was that between two nitrides or other such compounds on Si or Ge. On Ge, counting a later comparison, six of the seven contacts that were calculated under 0.35 eV measure 0.49 to 0.60. The ordered alloys, InAs, GaSb, AlSb, AlP, BP, BAs, BeTe, CdSe, the polar faces of CdS, compound contacts on any of these but Si and Ge, hole barriers, interface energies and the effect of changing the face are unchecked.", "properties": {"electron barrier": {"bar": "missed, with an error in a change of 0.42 eV, against a bar of 0.40 and 1.50 for predicting no change, once two partly finished cases are counted", "least_change_taken_as_resolved": "0.45 eV"}}, "failed": {"a barrier's change between two contacts on one III–V crystal": "an error in a change of 0.22 eV, against a bar of 0.40 and 0.17 for predicting no change", "a barrier's change between two nitrides or other such compounds on Si or Ge": "an error in a change of 0.36 eV, against a bar of 0.40 and 0.26 for predicting no change"}}, "notes": ["every interface is clean and at 0 K; the search lets the outer 3 to 4 Å of each crystal mix, which for a reactive metal can take up most or all of the contact, as that may be only 11 Å thick", "the search is short and can miss the lowest arrangement, and the barriers have no image lowering or band bending", "the k-mesh is shifted to leave out the zone's centre, so states at a band's very edge aren't sampled; a negative barrier means that the Fermi level lies in the band, and its size is rough", "VASP supplied the band edges' small steps from the k-mesh to the true extrema, and the spin–orbit shift"], "caution": "Some of these results are doubtful; see the notes after them.", "electron_barrier_eV": 0.31, "hole_barrier_eV": 0.94, "hse06_band_gap_eV": 1.24, "interface_energy_J_per_m2": 0.77, "interface_energy_with_no_reservoir_J_per_m2": 1.15, "values_are": "means over the cells", "cells_without_a_result": 0, "barrier_standard_error_eV": 0.07, "barrier_standard_error_is": "from the 0.14 eV by which such a contact's cells usually scatter", "chemical_potentials_against_the_elements_eV": {"Cd": -0.57, "Te": -0.57, "Pd": -0.4, "Ge": -0.8}, "cells": [{"contact_face": "(10-10)", "contact_strains_percent": [-0.5, -1.8], "area_angstrom2": 91.3, "formula": "Cd33Ge28Pd63Te35", "electron_barrier_eV": 0.34, "hole_barrier_eV": 0.9, "interface_energy_J_per_m2": 0.75, "k_mesh": [4, 2, 1], "largest_force_eV_per_angstrom": 0.056, "relaxation_settled": true, "thickest_mixed_layer_angstrom": 0.0, "contact_atoms": 91, "contact_atoms_over_3.6_angstrom_from_the_semiconductors": 68, "structure_from_the_learned_potential": {"lattice_angstrom": [[0.0, 6.561, 0.0], [-13.917, 0.0, 0.0], [-3.355, -2.879, 40.563]], "species": ["Pd", "Pd", "Pd", "Pd", "Pd", "Pd", "Pd", "Pd", "Ge", "Ge", "Ge", "Ge", "Pd", "Pd", "Pd", "Pd", "Pd", "Pd", "Pd", "Pd", "Te", "Te", "Cd", "Cd", "Cd", "Te", "Te", "Cd", "Cd", "Te", "Te", "Te", "Cd", "Te", "Cd", "Cd", "Te", "Te", "Te", "Cd", "Cd", "Cd", "Te", "Te", "Te", "Cd", "Cd", "Cd", "Te", "Te", "Te", "Cd", "Cd", "Cd", "Te", "Te", "Te", "Cd", "Cd", "Cd", "Te", "Te", "Te", "Cd", "Cd", "Cd", "Te", "Te", "Te", "Cd", "Cd", "Cd", "Te", "Te", "Te", "Cd", "Cd", "Cd", "Cd", "Cd", "Cd", "Te", "Te", "Te", "Te", "Te", "Cd", "Te", "Pd", "Pd", "Pd", "Pd", "Ge", "Ge", "Ge", "Pd", "Pd", "Ge", "Pd", "Pd", "Pd", "Pd", "Pd", "Pd", "Pd", "Pd", "Pd", "Ge", "Ge", "Ge", "Ge", "Pd", "Pd", "Pd", "Pd", "Pd", "Pd", "Pd", "Pd", "Ge", "Ge", "Ge", "Ge", "Pd", "Pd", "Pd", "Pd", "Pd", "Pd", "Pd", "Pd", "Pd", "Pd", "Pd", "Pd", "Ge", "Ge", "Ge", "Ge", "Pd", "Pd", "Pd", "Pd", "Ge", "Ge", "Ge", "Ge", "Pd", "Pd", "Pd", "Pd", "Pd", "Pd", "Pd", "Pd", "Ge", "Ge", "Ge", "Ge"], "cartesian_positions_angstrom": [[-9.319, 4.909, -17.071], [-2.379, 4.888, -17.065], [-12.873, 4.872, -17.05], [-5.817, 4.871, -17.039], [-4.068, 0.157, -15.834], [-0.693, 0.152, -15.834], [-7.546, 0.181, -15.852], [-11.12, 0.186, -15.903], [-11.066, 4.114, -15.463], [-7.609, 4.127, -15.413], [-4.068, 4.138, -15.361], [-0.677, 4.155, -15.344], [-12.884, 2.395, -15.245], [-5.793, 2.402, -15.225], [-9.336, 2.341, -15.221], [-2.361, 2.35, -14.888], [-9.371, 5.313, -14.142], [-5.884, 5.184, -13.989], [-12.742, 5.208, -14.013], [-2.389, 5.185, -13.877], [-11.318, 1.1, -13.403], [-7.282, 1.076, -13.356], [-4.144, 0.96, -13.263], [-0.58, 0.932, -13.264], [-2.322, 2.954, -12.04], [-4.436, 4.988, -11.602], [-0.195, 4.973, -11.601], [-6.844, 3.393, -11.561], [-11.718, 3.357, -11.508], [-9.293, 4.764, -11.511], [-2.312, 1.723, -9.365], [-6.909, 1.66, -9.268], [-9.263, 0.056, -9.344], [-11.639, 1.631, -9.238], [-0.052, 0.034, -9.183], [-4.584, 0.055, -9.18], [0.0, 4.896, -6.942], [-9.272, 4.966, -6.994], [-4.636, 4.902, -6.948], [-11.559, 3.297, -6.932], [-6.985, 3.291, -6.937], [-2.318, 3.267, -6.96], [-11.598, 1.64, -4.639], [-6.959, 1.64, -4.639], [-2.32, 1.64, -4.639], [-9.278, 0.0, -4.639], [-4.639, 0.0, -4.639], [0.0, 0.0, -4.639], [-9.278, 4.92, -2.32], [-4.639, 4.92, -2.32], [0.0, 4.92, -2.32], [-6.959, 3.28, -2.32], [-2.32, 3.28, -2.32], [-11.598, 3.28, -2.32], [-6.959, 1.64, 0.0], [-2.32, 1.64, 0.0], [-11.598, 1.64, 0.0], [-4.639, 0.0, 0.0], [0.0, 0.0, 0.0], [-9.278, 0.0, 0.0], [-4.639, 4.92, 2.32], [0.0, 4.92, 2.32], [-9.278, 4.92, 2.32], [-2.32, 3.28, 2.32], [-11.598, 3.28, 2.32], [-6.959, 3.28, 2.32], [-2.32, 1.64, 4.639], [-11.598, 1.64, 4.639], [-6.959, 1.64, 4.639], [0.0, 0.0, 4.639], [-9.278, 0.0, 4.639], [-4.639, 0.0, 4.639], [-0.004, 4.89, 6.921], [-9.272, 4.874, 6.92], [-4.639, 4.902, 6.934], [-11.594, 3.25, 6.995], [-6.953, 3.241, 7.007], [-2.325, 3.253, 6.96], [-13.861, 0.177, 9.054], [-4.678, 0.181, 9.087], [-9.274, 6.476, 9.226], [-2.307, 1.711, 9.357], [-11.503, 1.669, 9.388], [-7.046, 1.677, 9.422], [-13.421, 4.745, 11.166], [-5.053, 4.728, 11.177], [-2.27, 3.899, 11.246], [-9.24, 4.583, 11.384], [-9.198, 1.936, 11.703], [-5.726, 2.188, 11.811], [-12.72, 2.213, 11.808], [-2.254, 6.13, 13.264], [-0.594, 1.335, 13.29], [-3.915, 1.333, 13.287], [-10.984, 1.314, 13.299], [-12.755, 6.177, 13.298], [-5.676, 6.177, 13.306], [-7.452, 1.31, 13.327], [-9.219, 6.196, 13.401], [-10.962, 3.905, 13.495], [-7.482, 3.902, 13.503], [-0.593, 3.859, 13.522], [-3.92, 3.858, 13.523], [-12.715, 2.132, 14.896], [-5.707, 2.13, 14.896], [-9.23, 2.102, 14.92], [-2.256, 2.127, 14.962], [-5.761, 4.591, 15.281], [-2.254, 4.597, 15.314], [-12.675, 4.592, 15.288], [-9.222, 4.564, 15.3], [-3.986, -0.033, 15.655], [-0.518, -0.033, 15.653], [-11.003, -0.025, 15.647], [-7.44, -0.016, 15.65], [-3.998, 3.223, 16.926], [-0.504, 3.222, 16.934], [-10.968, 3.22, 16.92], [-7.476, 3.213, 16.908], [-5.721, 1.277, 17.247], [-2.245, 1.269, 17.294], [-12.706, 1.282, 17.26], [-9.225, 1.274, 17.257], [-5.737, 5.403, 17.635], [-2.247, 5.402, 17.656], [-12.701, 5.407, 17.654], [-9.22, 5.405, 17.619], [-4.001, 0.558, 19.218], [-0.515, 0.555, 19.248], [-10.944, 0.554, 19.217], [-7.484, 0.555, 19.198], [-5.748, 2.793, 19.217], [-2.25, 2.804, 19.24], [-12.685, 2.801, 19.245], [-9.219, 2.803, 19.223], [-4.005, 4.546, 19.211], [-0.513, 4.553, 19.242], [-10.944, 4.559, 19.219], [-7.479, 4.554, 19.2], [-5.746, 5.4, 20.796], [-2.284, 5.405, 20.803], [-12.679, 5.398, 20.805], [-9.193, 5.41, 20.807], [-5.745, 1.241, 21.169], [-2.258, 1.251, 21.18], [-12.674, 1.252, 21.17], [-9.21, 1.255, 21.178], [-4.012, 3.191, 21.505], [-0.53, 3.224, 21.558], [-10.921, 3.224, 21.548], [-7.471, 3.193, 21.51], [-4.055, -0.17, 22.972], [-0.517, -0.139, 22.879], [-10.942, -0.149, 22.908], [-7.424, -0.17, 22.975], [-5.736, 4.532, 23.111], [-2.324, 4.545, 23.105], [-12.675, 4.55, 23.121], [-9.155, 4.542, 23.116]]}, "structure_relaxed_in_r2scan": {"lattice_angstrom": [[0.0, 6.561, 0.0], [-13.917, 0.0, 0.0], [-3.356, -2.825, 40.546]], "species": ["Pd", "Pd", "Pd", "Pd", "Pd", "Pd", "Pd", "Pd", "Ge", "Ge", "Ge", "Ge", "Pd", "Pd", "Pd", "Pd", "Pd", "Pd", "Pd", "Pd", "Te", "Te", "Cd", "Cd", "Cd", "Te", "Te", "Cd", "Cd", "Te", "Te", "Te", "Cd", "Te", "Cd", "Cd", "Te", "Te", "Te", "Cd", "Cd", "Cd", "Te", "Te", "Te", "Cd", "Cd", "Cd", "Te", "Te", "Te", "Cd", "Cd", "Cd", "Te", "Te", "Te", "Cd", "Cd", "Cd", "Te", "Te", "Te", "Cd", "Cd", "Cd", "Te", "Te", "Te", "Cd", "Cd", "Cd", "Te", "Te", "Te", "Cd", "Cd", "Cd", "Cd", "Cd", "Cd", "Te", "Te", "Te", "Te", "Te", "Cd", "Te", "Pd", "Pd", "Pd", "Pd", "Ge", "Ge", "Ge", "Pd", "Pd", "Ge", "Pd", "Pd", "Pd", "Pd", "Pd", "Pd", "Pd", "Pd", "Pd", "Ge", "Ge", "Ge", "Ge", "Pd", "Pd", "Pd", "Pd", "Pd", "Pd", "Pd", "Pd", "Ge", "Ge", "Ge", "Ge", "Pd", "Pd", "Pd", "Pd", "Pd", "Pd", "Pd", "Pd", "Pd", "Pd", "Pd", "Pd", "Ge", "Ge", "Ge", "Ge", "Pd", "Pd", "Pd", "Pd", "Ge", "Ge", "Ge", "Ge", "Pd", "Pd", "Pd", "Pd", "Pd", "Pd", "Pd", "Pd", "Ge", "Ge", "Ge", "Ge"], "cartesian_positions_angstrom": [[-9.319, 4.886, -17.036], [-2.383, 4.842, -17.034], [-12.844, 4.838, -17.04], [-5.837, 4.839, -17.034], [-4.091, 0.133, -15.861], [-0.674, 0.126, -15.863], [-7.546, 0.123, -15.799], [-11.116, 0.132, -15.845], [-11.054, 4.089, -15.439], [-7.62, 4.113, -15.392], [-4.106, 4.128, -15.362], [-0.647, 4.149, -15.348], [-12.857, 2.382, -15.225], [-5.832, 2.387, -15.205], [-9.325, 2.317, -15.212], [-2.361, 2.366, -14.919], [-9.376, 5.282, -14.056], [-5.888, 5.224, -13.922], [-12.734, 5.232, -13.948], [-2.398, 5.175, -13.881], [-11.254, 1.106, -13.394], [-7.378, 1.089, -13.352], [-4.151, 0.977, -13.322], [-0.575, 0.935, -13.321], [-2.32, 2.959, -12.09], [-4.431, 5.006, -11.601], [-0.186, 4.969, -11.585], [-6.828, 3.402, -11.619], [-11.718, 3.369, -11.548], [-9.283, 4.746, -11.428], [-2.312, 1.75, -9.381], [-6.906, 1.681, -9.279], [-9.262, 0.074, -9.324], [-11.64, 1.646, -9.245], [-0.052, 0.053, -9.196], [-4.587, 0.078, -9.194], [-0.003, 4.91, -6.947], [-9.271, 4.967, -6.982], [-4.632, 4.917, -6.956], [-11.566, 3.3, -6.945], [-6.979, 3.294, -6.95], [-2.319, 3.272, -6.97], [-11.598, 1.64, -4.639], [-6.959, 1.64, -4.639], [-2.32, 1.64, -4.639], [-9.278, 0.0, -4.639], [-4.639, 0.0, -4.639], [0.0, 0.0, -4.639], [-9.278, 4.92, -2.32], [-4.639, 4.92, -2.32], [0.0, 4.92, -2.32], [-6.959, 3.28, -2.32], [-2.32, 3.28, -2.32], [-11.598, 3.28, -2.32], [-6.959, 1.64, 0.0], [-2.32, 1.64, 0.0], [-11.598, 1.64, 0.0], [-4.639, 0.0, 0.0], [0.0, 0.0, 0.0], [-9.278, 0.0, 0.0], [-4.639, 4.92, 2.32], [0.0, 4.92, 2.32], [-9.278, 4.92, 2.32], [-2.32, 3.28, 2.32], [-11.598, 3.28, 2.32], [-6.959, 3.28, 2.32], [-2.32, 1.64, 4.639], [-11.598, 1.64, 4.639], [-6.959, 1.64, 4.639], [0.0, 0.0, 4.639], [-9.278, 0.0, 4.639], [-4.639, 0.0, 4.639], [-0.0, 4.867, 6.889], [-9.273, 4.922, 6.954], [-4.642, 4.883, 6.905], [-11.567, 3.255, 7.004], [-6.98, 3.25, 7.014], [-2.327, 3.254, 6.956], [-13.899, 0.138, 9.021], [-4.648, 0.146, 9.057], [-9.272, 6.528, 9.309], [-2.308, 1.703, 9.322], [-11.567, 1.64, 9.35], [-6.981, 1.657, 9.384], [-13.418, 4.732, 11.164], [-5.044, 4.722, 11.181], [-2.271, 3.875, 11.271], [-9.213, 4.564, 11.381], [-9.193, 1.967, 11.765], [-5.74, 2.195, 11.814], [-12.718, 2.205, 11.788], [-2.259, 6.121, 13.297], [-0.575, 1.321, 13.308], [-3.932, 1.328, 13.321], [-10.984, 1.319, 13.316], [-12.739, 6.168, 13.296], [-5.675, 6.17, 13.32], [-7.454, 1.304, 13.35], [-9.229, 6.183, 13.402], [-10.965, 3.893, 13.5], [-7.472, 3.905, 13.537], [-0.558, 3.831, 13.477], [-3.954, 3.834, 13.498], [-12.706, 2.145, 14.922], [-5.719, 2.144, 14.926], [-9.226, 2.118, 14.939], [-2.246, 2.145, 14.944], [-5.748, 4.605, 15.315], [-2.244, 4.594, 15.313], [-12.676, 4.6, 15.305], [-9.233, 4.583, 15.313], [-3.984, 0.009, 15.694], [-0.513, 0.003, 15.672], [-11.009, -0.017, 15.651], [-7.434, -0.016, 15.659], [-3.986, 3.222, 16.941], [-0.509, 3.224, 16.945], [-10.957, 3.242, 16.93], [-7.481, 3.24, 16.925], [-5.738, 1.274, 17.257], [-2.234, 1.264, 17.284], [-12.691, 1.271, 17.266], [-9.227, 1.279, 17.261], [-5.733, 5.406, 17.665], [-2.242, 5.4, 17.67], [-12.702, 5.406, 17.661], [-9.217, 5.428, 17.639], [-3.995, 0.536, 19.216], [-0.515, 0.528, 19.249], [-10.945, 0.531, 19.226], [-7.483, 0.538, 19.218], [-5.739, 2.765, 19.231], [-2.246, 2.769, 19.251], [-12.691, 2.763, 19.241], [-9.219, 2.774, 19.235], [-3.996, 4.521, 19.221], [-0.508, 4.527, 19.248], [-10.952, 4.531, 19.218], [-7.48, 4.529, 19.212], [-5.74, 5.412, 20.792], [-2.276, 5.413, 20.798], [-12.674, 5.409, 20.796], [-9.203, 5.413, 20.796], [-5.735, 1.241, 21.19], [-2.247, 1.249, 21.193], [-12.691, 1.26, 21.19], [-9.227, 1.251, 21.191], [-4.007, 3.197, 21.526], [-0.517, 3.239, 21.559], [-10.938, 3.223, 21.541], [-7.472, 3.194, 21.521], [-4.037, -0.161, 22.973], [-0.499, -0.1, 22.862], [-10.952, -0.107, 22.88], [-7.446, -0.164, 22.972], [-5.739, 4.551, 23.1], [-2.278, 4.572, 23.103], [-12.674, 4.577, 23.131], [-9.205, 4.566, 23.106]]}}, {"contact_face": "(10-10)", "contact_strains_percent": [-0.5, -1.8], "area_angstrom2": 91.3, "formula": "Cd35Ge28Pd63Te39", "electron_barrier_eV": 0.35, "hole_barrier_eV": 0.89, "interface_energy_J_per_m2": 0.77, "k_mesh": [4, 2, 1], "largest_force_eV_per_angstrom": 0.055, "relaxation_settled": true, "thickest_mixed_layer_angstrom": 0.0, "contact_atoms": 91, "contact_atoms_over_3.6_angstrom_from_the_semiconductors": 65, "structure_from_the_learned_potential": {"lattice_angstrom": [[0.0, 6.561, 0.0], [-13.917, 0.0, 0.0], [-5.521, -0.088, 43.046]], "species": ["Pd", "Pd", "Pd", "Pd", "Pd", "Pd", "Pd", "Pd", "Ge", "Ge", "Pd", "Pd", "Ge", "Pd", "Pd", "Ge", "Pd", "Pd", "Pd", "Te", "Te", "Te", "Cd", "Te", "Te", "Te", "Cd", "Cd", "Cd", "Te", "Cd", "Cd", "Te", "Te", "Cd", "Te", "Te", "Te", "Cd", "Cd", "Cd", "Te", "Te", "Te", "Cd", "Cd", "Cd", "Te", "Te", "Te", "Cd", "Cd", "Cd", "Te", "Te", "Te", "Cd", "Cd", "Cd", "Te", "Te", "Te", "Cd", "Cd", "Cd", "Te", "Te", "Te", "Cd", "Cd", "Cd", "Te", "Te", "Te", "Cd", "Cd", "Cd", "Te", "Te", "Cd", "Cd", "Te", "Cd", "Cd", "Cd", "Cd", "Te", "Te", "Te", "Te", "Te", "Cd", "Te", "Pd", "Pd", "Pd", "Pd", "Ge", "Ge", "Pd", "Pd", "Pd", "Pd", "Ge", "Ge", "Pd", "Pd", "Pd", "Pd", "Pd", "Pd", "Pd", "Pd", "Ge", "Ge", "Ge", "Ge", "Pd", "Pd", "Pd", "Pd", "Pd", "Pd", "Pd", "Pd", "Ge", "Ge", "Ge", "Ge", "Pd", "Pd", "Pd", "Pd", "Pd", "Pd", "Pd", "Pd", "Ge", "Ge", "Ge", "Ge", "Pd", "Pd", "Pd", "Pd", "Pd", "Pd", "Pd", "Pd", "Ge", "Ge", "Ge", "Ge", "Pd", "Pd", "Pd", "Pd", "Pd", "Pd", "Pd", "Pd", "Ge", "Ge", "Ge", "Ge"], "cartesian_positions_angstrom": [[-5.361, 4.207, -17.268], [-9.055, 4.223, -17.246], [-2.043, 4.198, -17.235], [-12.396, 4.186, -17.208], [-7.207, 2.404, -16.156], [-0.299, 2.328, -15.918], [-10.689, 2.382, -15.848], [-3.678, 2.405, -15.817], [-7.193, 5.004, -15.743], [-0.291, 4.86, -15.626], [-12.452, 0.061, -15.534], [-1.991, 0.05, -15.522], [-3.744, 4.912, -15.512], [-5.447, 0.17, -15.533], [-8.945, 0.159, -15.516], [-10.669, 4.919, -15.455], [-5.622, 3.912, -14.212], [-8.753, 3.917, -14.211], [-12.521, 3.907, -14.102], [-7.163, 1.493, -13.689], [-3.006, 1.437, -13.424], [-11.36, 1.486, -13.432], [-0.239, 0.861, -13.409], [-4.661, 5.038, -11.795], [-13.913, 5.005, -11.724], [-9.237, 5.164, -11.73], [-6.984, 3.51, -11.416], [-2.362, 3.465, -11.449], [-11.454, 3.579, -11.267], [-6.943, 1.683, -9.269], [-13.927, 6.558, -9.277], [-4.663, 6.562, -9.358], [-2.325, 1.641, -9.268], [-11.609, 1.654, -9.226], [-9.247, 0.06, -9.243], [-0.01, 4.92, -6.966], [-9.272, 4.928, -6.971], [-4.634, 4.955, -6.999], [-11.598, 3.306, -6.915], [-6.934, 3.3, -6.933], [-2.339, 3.279, -6.945], [-11.598, 1.64, -4.639], [-6.959, 1.64, -4.639], [-2.32, 1.64, -4.639], [-9.278, 0.0, -4.639], [-4.639, 0.0, -4.639], [0.0, 0.0, -4.639], [-9.278, 4.92, -2.32], [-4.639, 4.92, -2.32], [0.0, 4.92, -2.32], [-6.959, 3.28, -2.32], [-2.32, 3.28, -2.32], [-11.598, 3.28, -2.32], [-6.959, 1.64, 0.0], [-2.32, 1.64, 0.0], [-11.598, 1.64, 0.0], [-4.639, 0.0, 0.0], [0.0, 0.0, 0.0], [-9.278, 0.0, 0.0], [-4.639, 4.92, 2.32], [0.0, 4.92, 2.32], [-9.278, 4.92, 2.32], [-2.32, 3.28, 2.32], [-11.598, 3.28, 2.32], [-6.959, 3.28, 2.32], [-2.32, 1.64, 4.639], [-11.598, 1.64, 4.639], [-6.959, 1.64, 4.639], [0.0, 0.0, 4.639], [-9.278, 0.0, 4.639], [-4.639, 0.0, 4.639], [0.01, 4.938, 6.976], [-9.276, 4.937, 6.994], [-4.643, 4.934, 6.974], [-11.587, 3.294, 6.928], [-6.962, 3.293, 6.928], [-2.314, 3.312, 6.922], [-6.962, 1.63, 9.236], [-11.584, 1.632, 9.238], [-0.041, 0.04, 9.277], [-4.582, 0.037, 9.272], [-2.314, 1.71, 9.263], [-9.272, 6.534, 9.35], [-11.687, 3.541, 11.297], [-6.85, 3.542, 11.293], [-2.313, 3.494, 11.448], [-4.598, 5.113, 11.725], [-0.028, 5.108, 11.724], [-9.271, 5.009, 11.859], [-6.442, 1.399, 13.381], [-12.097, 1.398, 13.388], [-9.268, 1.052, 13.505], [-2.308, 1.388, 13.645], [-3.83, 3.824, 14.134], [-10.856, 3.777, 14.122], [-0.757, 3.821, 14.144], [-7.663, 3.783, 14.122], [-12.765, 4.816, 15.399], [-5.751, 4.818, 15.388], [-0.563, 0.057, 15.502], [-4.031, 0.055, 15.493], [-11.03, 6.561, 15.515], [-7.495, 6.558, 15.506], [-2.296, 4.893, 15.72], [-9.263, 4.839, 15.688], [-5.748, 2.296, 15.794], [-12.768, 2.297, 15.807], [-9.263, 2.248, 16.059], [-2.294, 2.316, 16.11], [-7.416, 4.117, 17.201], [-11.102, 4.118, 17.213], [-4.154, 4.129, 17.219], [-0.442, 4.13, 17.233], [-11.061, 1.62, 17.603], [-0.488, 1.62, 17.629], [-4.11, 1.619, 17.614], [-7.455, 1.62, 17.588], [-12.746, 6.31, 17.892], [-2.297, 6.231, 17.948], [-5.77, 6.308, 17.873], [-9.26, 6.28, 17.849], [-12.732, 2.959, 19.26], [-2.303, 2.971, 19.168], [-5.78, 2.961, 19.242], [-9.257, 2.992, 19.184], [-10.997, 4.92, 19.553], [-0.546, 4.92, 19.577], [-4.051, 4.918, 19.564], [-7.511, 4.921, 19.538], [-10.981, 0.775, 19.935], [-0.574, 0.779, 19.959], [-4.034, 0.778, 19.941], [-7.526, 0.776, 19.918], [-12.734, 5.623, 21.529], [-2.314, 5.626, 21.524], [-5.778, 5.628, 21.513], [-9.244, 5.626, 21.506], [-12.732, 1.629, 21.529], [-2.315, 1.629, 21.527], [-5.778, 1.632, 21.513], [-9.241, 1.635, 21.501], [-10.991, 3.383, 21.518], [-0.571, 3.379, 21.523], [-4.037, 3.39, 21.52], [-7.512, 3.389, 21.5], [-10.978, 0.786, 23.083], [-0.567, 0.775, 23.09], [-4.067, 0.784, 23.118], [-7.498, 0.786, 23.099], [-10.977, 4.925, 23.452], [-0.578, 4.917, 23.466], [-4.035, 4.924, 23.496], [-7.503, 4.931, 23.462], [-12.738, 2.955, 23.866], [-2.318, 2.957, 23.808], [-5.78, 2.998, 23.826], [-9.226, 2.977, 23.779], [-12.723, 6.242, 25.077], [-2.324, 6.303, 25.168], [-5.784, 6.272, 25.186], [-9.236, 6.303, 25.154], [-10.886, 1.623, 25.411], [-0.64, 1.615, 25.411], [-4.056, 1.618, 25.471], [-7.528, 1.625, 25.439]]}, "structure_relaxed_in_r2scan": {"lattice_angstrom": [[0.0, 6.561, 0.0], [-13.917, 0.0, 0.0], [-5.528, -0.103, 43.059]], "species": ["Pd", "Pd", "Pd", "Pd", "Pd", "Pd", "Pd", "Pd", "Ge", "Ge", "Pd", "Pd", "Ge", "Pd", "Pd", "Ge", "Pd", "Pd", "Pd", "Te", "Te", "Te", "Cd", "Te", "Te", "Te", "Cd", "Cd", "Cd", "Te", "Cd", "Cd", "Te", "Te", "Cd", "Te", "Te", "Te", "Cd", "Cd", "Cd", "Te", "Te", "Te", "Cd", "Cd", "Cd", "Te", "Te", "Te", "Cd", "Cd", "Cd", "Te", "Te", "Te", "Cd", "Cd", "Cd", "Te", "Te", "Te", "Cd", "Cd", "Cd", "Te", "Te", "Te", "Cd", "Cd", "Cd", "Te", "Te", "Te", "Cd", "Cd", "Cd", "Te", "Te", "Cd", "Cd", "Te", "Cd", "Cd", "Cd", "Cd", "Te", "Te", "Te", "Te", "Te", "Cd", "Te", "Pd", "Pd", "Pd", "Pd", "Ge", "Ge", "Pd", "Pd", "Pd", "Pd", "Ge", "Ge", "Pd", "Pd", "Pd", "Pd", "Pd", "Pd", "Pd", "Pd", "Ge", "Ge", "Ge", "Ge", "Pd", "Pd", "Pd", "Pd", "Pd", "Pd", "Pd", "Pd", "Ge", "Ge", "Ge", "Ge", "Pd", "Pd", "Pd", "Pd", "Pd", "Pd", "Pd", "Pd", "Ge", "Ge", "Ge", "Ge", "Pd", "Pd", "Pd", "Pd", "Pd", "Pd", "Pd", "Pd", "Ge", "Ge", "Ge", "Ge", "Pd", "Pd", "Pd", "Pd", "Pd", "Pd", "Pd", "Pd", "Ge", "Ge", "Ge", "Ge"], "cartesian_positions_angstrom": [[-5.402, 4.203, -17.266], [-8.995, 4.222, -17.25], [-2.015, 4.206, -17.239], [-12.418, 4.194, -17.229], [-7.197, 2.435, -16.087], [-0.277, 2.353, -15.923], [-10.684, 2.414, -15.89], [-3.7, 2.427, -15.844], [-7.192, 5.024, -15.689], [-0.282, 4.894, -15.637], [-12.431, 0.084, -15.585], [-2.019, 0.08, -15.579], [-3.761, 4.912, -15.541], [-5.44, 0.183, -15.573], [-8.955, 0.19, -15.563], [-10.643, 4.946, -15.529], [-5.593, 3.904, -14.17], [-8.804, 3.912, -14.198], [-12.455, 3.929, -14.099], [-7.173, 1.437, -13.672], [-3.058, 1.419, -13.462], [-11.39, 1.473, -13.485], [-0.273, 0.776, -13.48], [-4.634, 4.99, -11.73], [-13.935, 5.012, -11.68], [-9.244, 5.119, -11.681], [-6.978, 3.489, -11.439], [-2.351, 3.41, -11.462], [-11.489, 3.563, -11.311], [-6.946, 1.675, -9.265], [-13.915, 6.557, -9.258], [-4.674, 6.55, -9.353], [-2.323, 1.613, -9.255], [-11.608, 1.657, -9.237], [-9.25, 0.056, -9.254], [-0.009, 4.911, -6.95], [-9.272, 4.929, -6.96], [-4.631, 4.944, -6.98], [-11.593, 3.301, -6.93], [-6.939, 3.299, -6.945], [-2.339, 3.274, -6.959], [-11.598, 1.64, -4.639], [-6.959, 1.64, -4.639], [-2.32, 1.64, -4.639], [-9.278, 0.0, -4.639], [-4.639, 0.0, -4.639], [0.0, 0.0, -4.639], [-9.278, 4.92, -2.32], [-4.639, 4.92, -2.32], [0.0, 4.92, -2.32], [-6.959, 3.28, -2.32], [-2.32, 3.28, -2.32], [-11.598, 3.28, -2.32], [-6.959, 1.64, 0.0], [-2.32, 1.64, 0.0], [-11.598, 1.64, 0.0], [-4.639, 0.0, 0.0], [0.0, 0.0, 0.0], [-9.278, 0.0, 0.0], [-4.639, 4.92, 2.32], [0.0, 4.92, 2.32], [-9.278, 4.92, 2.32], [-2.32, 3.28, 2.32], [-11.598, 3.28, 2.32], [-6.959, 3.28, 2.32], [-2.32, 1.64, 4.639], [-11.598, 1.64, 4.639], [-6.959, 1.64, 4.639], [0.0, 0.0, 4.639], [-9.278, 0.0, 4.639], [-4.639, 0.0, 4.639], [0.01, 4.936, 6.962], [-9.276, 4.921, 6.963], [-4.644, 4.936, 6.962], [-11.596, 3.288, 6.94], [-6.955, 3.288, 6.94], [-2.317, 3.312, 6.932], [-6.959, 1.63, 9.238], [-11.587, 1.63, 9.239], [-0.046, 0.038, 9.273], [-4.582, 0.037, 9.275], [-2.314, 1.705, 9.262], [-9.273, 6.542, 9.292], [-11.668, 3.518, 11.327], [-6.88, 3.518, 11.326], [-2.312, 3.474, 11.478], [-4.61, 5.064, 11.665], [-0.016, 5.067, 11.668], [-9.274, 5.041, 11.753], [-6.449, 1.391, 13.438], [-12.09, 1.39, 13.45], [-9.267, 0.902, 13.54], [-2.31, 1.331, 13.622], [-3.876, 3.814, 14.125], [-10.918, 3.782, 14.132], [-0.713, 3.807, 14.129], [-7.613, 3.78, 14.132], [-12.796, 4.831, 15.48], [-5.726, 4.829, 15.472], [-0.558, 0.085, 15.527], [-4.041, 0.079, 15.53], [-11.044, 6.562, 15.551], [-7.478, 6.564, 15.549], [-2.295, 4.915, 15.67], [-9.263, 4.852, 15.676], [-5.742, 2.312, 15.845], [-12.774, 2.311, 15.862], [-9.265, 2.242, 16.032], [-2.298, 2.337, 16.04], [-7.462, 4.11, 17.216], [-11.062, 4.114, 17.224], [-4.095, 4.119, 17.233], [-0.503, 4.118, 17.242], [-11.05, 1.611, 17.628], [-0.524, 1.609, 17.637], [-4.084, 1.61, 17.626], [-7.464, 1.613, 17.613], [-12.757, 6.272, 17.917], [-2.296, 6.204, 17.97], [-5.764, 6.265, 17.913], [-9.263, 6.293, 17.864], [-12.733, 2.963, 19.244], [-2.298, 2.96, 19.193], [-5.781, 2.973, 19.234], [-9.265, 2.981, 19.202], [-10.995, 4.932, 19.552], [-0.534, 4.928, 19.574], [-4.057, 4.933, 19.56], [-7.533, 4.936, 19.537], [-11.0, 0.774, 19.958], [-0.553, 0.78, 19.975], [-4.043, 0.787, 19.958], [-7.521, 0.783, 19.94], [-12.738, 5.653, 21.566], [-2.307, 5.656, 21.52], [-5.782, 5.662, 21.503], [-9.25, 5.664, 21.513], [-12.733, 1.662, 21.546], [-2.313, 1.661, 21.523], [-5.784, 1.674, 21.52], [-9.246, 1.674, 21.503], [-11.0, 3.428, 21.523], [-0.569, 3.416, 21.529], [-4.03, 3.431, 21.517], [-7.518, 3.44, 21.506], [-10.969, 0.792, 23.08], [-0.579, 0.775, 23.091], [-4.057, 0.778, 23.095], [-7.509, 0.788, 23.09], [-10.959, 4.934, 23.478], [-0.594, 4.921, 23.485], [-4.055, 4.929, 23.5], [-7.497, 4.941, 23.484], [-12.739, 2.946, 23.852], [-2.32, 2.953, 23.828], [-5.782, 2.99, 23.81], [-9.231, 2.98, 23.795], [-12.724, 6.192, 25.059], [-2.316, 6.253, 25.133], [-5.781, 6.27, 25.164], [-9.254, 6.26, 25.115], [-10.916, 1.604, 25.416], [-0.613, 1.605, 25.415], [-4.063, 1.606, 25.44], [-7.534, 1.616, 25.435]]}}, {"contact_face": "(10-11)", "contact_strains_percent": [2.9, -1.8], "area_angstrom2": 91.3, "formula": "Cd33Ge24Pd59Te33", "electron_barrier_eV": 0.25, "hole_barrier_eV": 1.0, "interface_energy_J_per_m2": 0.76, "k_mesh": [4, 2, 1], "largest_force_eV_per_angstrom": 0.049, "relaxation_settled": true, "thickest_mixed_layer_angstrom": 0.0, "contact_atoms": 83, "contact_atoms_over_3.6_angstrom_from_the_semiconductors": 54, "structure_from_the_learned_potential": {"lattice_angstrom": [[0.0, 6.561, 0.0], [-13.917, 0.0, 0.0], [2.5, -3.191, 39.174]], "species": ["Pd", "Pd", "Ge", "Ge", "Pd", "Ge", "Pd", "Ge", "Ge", "Pd", "Ge", "Pd", "Pd", "Pd", "Pd", "Pd", "Pd", "Pd", "Pd", "Pd", "Pd", "Cd", "Te", "Cd", "Cd", "Te", "Te", "Te", "Cd", "Te", "Cd", "Cd", "Te", "Te", "Te", "Te", "Cd", "Cd", "Cd", "Te", "Te", "Te", "Cd", "Cd", "Cd", "Te", "Te", "Te", "Cd", "Cd", "Cd", "Te", "Te", "Te", "Cd", "Cd", "Cd", "Te", "Te", "Te", "Cd", "Cd", "Cd", "Te", "Te", "Te", "Cd", "Cd", "Cd", "Te", "Te", "Te", "Cd", "Cd", "Cd", "Te", "Cd", "Cd", "Te", "Cd", "Te", "Te", "Cd", "Te", "Cd", "Te", "Cd", "Pd", "Pd", "Pd", "Pd", "Pd", "Pd", "Pd", "Pd", "Pd", "Pd", "Ge", "Ge", "Pd", "Ge", "Ge", "Pd", "Ge", "Ge", "Pd", "Pd", "Pd", "Pd", "Pd", "Pd", "Pd", "Pd", "Pd", "Pd", "Ge", "Ge", "Ge", "Ge", "Pd", "Pd", "Ge", "Ge", "Pd", "Pd", "Pd", "Pd", "Pd", "Pd", "Pd", "Pd", "Pd", "Pd", "Ge", "Ge", "Ge", "Ge", "Pd", "Pd", "Ge", "Ge", "Pd", "Pd", "Pd", "Pd", "Pd", "Pd", "Pd", "Pd"], "cartesian_positions_angstrom": [[-9.775, 6.119, -15.95], [-2.911, 2.898, -15.678], [-2.433, 5.331, -15.664], [-9.495, 1.999, -15.631], [-5.27, 4.666, -15.257], [-5.162, 1.916, -15.078], [-11.988, 1.334, -15.017], [-11.969, 5.329, -14.972], [-7.714, 5.295, -14.716], [-0.36, 6.154, -14.507], [-0.879, 2.042, -14.475], [-7.38, 2.865, -14.556], [-9.982, 3.916, -14.023], [-3.169, 0.594, -13.958], [-13.066, 3.571, -13.594], [-6.12, 0.282, -13.526], [-8.963, 0.72, -13.465], [-2.062, 4.268, -13.318], [-4.691, 2.99, -12.983], [-11.525, 5.971, -12.646], [-13.79, 1.19, -12.331], [-11.106, 2.129, -12.275], [-4.333, 5.45, -12.097], [-7.248, 2.421, -11.934], [-2.434, 2.074, -11.752], [-9.101, 5.236, -11.716], [-0.066, 5.169, -11.687], [-11.569, 1.793, -9.39], [-4.668, 6.524, -9.363], [-6.992, 1.596, -9.264], [-9.385, 0.017, -9.166], [-13.828, 0.145, -9.156], [-2.342, 1.575, -9.049], [0.036, 4.931, -6.964], [-9.266, 4.891, -6.933], [-4.673, 4.943, -7.002], [-11.579, 3.276, -6.947], [-6.939, 3.262, -6.957], [-2.333, 3.401, -6.857], [-11.598, 1.64, -4.639], [-6.959, 1.64, -4.639], [-2.32, 1.64, -4.639], [-9.278, 0.0, -4.639], [-4.639, 0.0, -4.639], [0.0, 0.0, -4.639], [-9.278, 4.92, -2.32], [-4.639, 4.92, -2.32], [0.0, 4.92, -2.32], [-6.959, 3.28, -2.32], [-2.32, 3.28, -2.32], [-11.598, 3.28, -2.32], [-6.959, 1.64, 0.0], [-2.32, 1.64, 0.0], [-11.598, 1.64, 0.0], [-4.639, 0.0, 0.0], [0.0, 0.0, 0.0], [-9.278, 0.0, 0.0], [-4.639, 4.92, 2.32], [0.0, 4.92, 2.32], [-9.278, 4.92, 2.32], [-2.32, 3.28, 2.32], [-11.598, 3.28, 2.32], [-6.959, 3.28, 2.32], [-2.32, 1.64, 4.639], [-11.598, 1.64, 4.639], [-6.959, 1.64, 4.639], [0.0, 0.0, 4.639], [-9.278, 0.0, 4.639], [-4.639, 0.0, 4.639], [0.001, 4.895, 6.932], [-9.306, 4.908, 6.945], [-4.603, 4.945, 7.006], [-11.61, 3.268, 6.951], [-6.93, 3.378, 6.882], [-2.325, 3.277, 6.946], [-6.984, 1.552, 9.077], [-13.809, 0.047, 9.144], [-9.397, 0.074, 9.158], [-2.285, 1.614, 9.249], [-4.614, 6.55, 9.347], [-11.602, 1.781, 9.38], [-13.918, 5.297, 11.722], [-6.683, 2.159, 11.731], [-9.118, 5.274, 11.726], [-1.942, 2.467, 11.903], [-4.84, 5.545, 12.097], [-11.899, 2.125, 12.262], [-11.52, 6.015, 12.709], [-4.463, 3.096, 12.993], [-7.112, 4.307, 13.315], [-0.202, 0.801, 13.422], [-3.04, 0.36, 13.522], [-10.012, 3.59, 13.562], [-5.984, 0.712, 13.947], [-13.028, 3.917, 14.002], [-8.781, 6.384, 14.213], [-1.754, 2.944, 14.514], [-8.251, 2.185, 14.491], [-1.42, 5.371, 14.681], [-11.062, 1.417, 15.01], [-3.967, 2.009, 15.073], [-10.973, 5.403, 14.994], [-3.842, 4.754, 15.259], [-13.568, 2.063, 15.616], [-6.729, 5.446, 15.602], [-6.224, 3.004, 15.704], [-13.248, 6.168, 15.852], [-8.91, 4.138, 16.178], [-2.02, 0.687, 16.281], [-11.814, 3.652, 16.568], [-4.98, 0.357, 16.638], [-7.923, 0.848, 16.761], [-0.818, 3.948, 16.991], [-10.568, 6.241, 17.34], [-3.538, 2.906, 17.379], [-10.186, 2.1, 17.538], [-3.257, 5.362, 17.657], [-12.802, 5.337, 18.126], [-5.867, 2.15, 18.041], [-12.832, 1.421, 18.09], [-5.83, 4.657, 18.064], [-8.548, 5.403, 18.519], [-1.534, 2.084, 18.634], [-8.164, 2.968, 18.692], [-1.186, 6.205, 18.788], [-10.817, 4.052, 19.287], [-3.88, 0.776, 19.27], [-13.764, 3.63, 19.685], [-6.83, 0.357, 19.446], [-9.762, 0.8, 19.878], [-2.796, 4.039, 19.9], [-12.398, 6.262, 20.373], [-5.51, 2.934, 20.394], [-12.057, 2.125, 20.652], [-5.132, 5.37, 20.529], [-0.759, 5.433, 21.126], [-7.821, 2.074, 20.983], [-0.801, 1.367, 21.108], [-7.821, 4.698, 20.996], [-10.384, 5.376, 21.606], [-3.419, 2.082, 21.522], [-10.053, 2.942, 21.876], [-3.099, 6.194, 21.778], [-12.662, 4.19, 22.315], [-5.838, 0.659, 22.14], [-1.667, 3.639, 22.512], [-8.725, 0.375, 22.582], [-11.625, 0.704, 22.92], [-4.601, 3.985, 22.87]]}, "structure_relaxed_in_r2scan": {"lattice_angstrom": [[0.0, 6.561, 0.0], [-13.917, 0.0, 0.0], [2.549, -3.2, 39.164]], "species": ["Pd", "Pd", "Ge", "Ge", "Pd", "Ge", "Pd", "Ge", "Ge", "Pd", "Ge", "Pd", "Pd", "Pd", "Pd", "Pd", "Pd", "Pd", "Pd", "Pd", "Pd", "Cd", "Te", "Cd", "Cd", "Te", "Te", "Te", "Cd", "Te", "Cd", "Cd", "Te", "Te", "Te", "Te", "Cd", "Cd", "Cd", "Te", "Te", "Te", "Cd", "Cd", "Cd", "Te", "Te", "Te", "Cd", "Cd", "Cd", "Te", "Te", "Te", "Cd", "Cd", "Cd", "Te", "Te", "Te", "Cd", "Cd", "Cd", "Te", "Te", "Te", "Cd", "Cd", "Cd", "Te", "Te", "Te", "Cd", "Cd", "Cd", "Te", "Cd", "Cd", "Te", "Cd", "Te", "Te", "Cd", "Te", "Cd", "Te", "Cd", "Pd", "Pd", "Pd", "Pd", "Pd", "Pd", "Pd", "Pd", "Pd", "Pd", "Ge", "Ge", "Pd", "Ge", "Ge", "Pd", "Ge", "Ge", "Pd", "Pd", "Pd", "Pd", "Pd", "Pd", "Pd", "Pd", "Pd", "Pd", "Ge", "Ge", "Ge", "Ge", "Pd", "Pd", "Ge", "Ge", "Pd", "Pd", "Pd", "Pd", "Pd", "Pd", "Pd", "Pd", "Pd", "Pd", "Ge", "Ge", "Ge", "Ge", "Pd", "Pd", "Ge", "Ge", "Pd", "Pd", "Pd", "Pd", "Pd", "Pd", "Pd", "Pd"], "cartesian_positions_angstrom": [[-9.785, 6.111, -15.9], [-2.918, 2.898, -15.648], [-2.448, 5.32, -15.688], [-9.496, 1.998, -15.636], [-5.255, 4.689, -15.255], [-5.175, 1.896, -15.085], [-11.976, 1.308, -14.995], [-12.01, 5.306, -14.987], [-7.696, 5.264, -14.789], [-0.39, 6.163, -14.567], [-0.856, 2.024, -14.565], [-7.372, 2.857, -14.547], [-9.983, 3.908, -14.013], [-3.184, 0.589, -13.957], [-13.107, 3.552, -13.613], [-6.126, 0.25, -13.524], [-8.969, 0.762, -13.453], [-2.019, 4.292, -13.258], [-4.679, 3.03, -13.018], [-11.524, 5.94, -12.651], [-13.808, 1.146, -12.373], [-11.148, 2.116, -12.298], [-4.287, 5.442, -12.093], [-7.199, 2.378, -11.927], [-2.441, 2.078, -11.773], [-9.072, 5.292, -11.74], [-0.025, 5.142, -11.643], [-11.554, 1.818, -9.366], [-4.645, 6.488, -9.386], [-6.981, 1.568, -9.235], [-9.402, 0.012, -9.179], [-13.824, 0.166, -9.2], [-2.345, 1.581, -9.049], [0.038, 4.951, -6.961], [-9.266, 4.896, -6.921], [-4.674, 4.938, -6.988], [-11.587, 3.286, -6.948], [-6.946, 3.262, -6.968], [-2.323, 3.407, -6.871], [-11.598, 1.64, -4.639], [-6.959, 1.64, -4.639], [-2.32, 1.64, -4.639], [-9.278, 0.0, -4.639], [-4.639, 0.0, -4.639], [0.0, 0.0, -4.639], [-9.278, 4.92, -2.32], [-4.639, 4.92, -2.32], [0.0, 4.92, -2.32], [-6.959, 3.28, -2.32], [-2.32, 3.28, -2.32], [-11.598, 3.28, -2.32], [-6.959, 1.64, 0.0], [-2.32, 1.64, 0.0], [-11.598, 1.64, 0.0], [-4.639, 0.0, 0.0], [0.0, 0.0, 0.0], [-9.278, 0.0, 0.0], [-4.639, 4.92, 2.32], [0.0, 4.92, 2.32], [-9.278, 4.92, 2.32], [-2.32, 3.28, 2.32], [-11.598, 3.28, 2.32], [-6.959, 3.28, 2.32], [-2.32, 1.64, 4.639], [-11.598, 1.64, 4.639], [-6.959, 1.64, 4.639], [0.0, 0.0, 4.639], [-9.278, 0.0, 4.639], [-4.639, 0.0, 4.639], [0.008, 4.897, 6.922], [-9.3, 4.911, 6.933], [-4.604, 4.946, 6.998], [-11.601, 3.263, 6.962], [-6.931, 3.371, 6.901], [-2.322, 3.283, 6.95], [-6.979, 1.554, 9.095], [-13.794, 0.051, 9.15], [-9.388, 0.064, 9.174], [-2.285, 1.603, 9.22], [-4.622, 6.527, 9.374], [-11.593, 1.793, 9.382], [-13.956, 5.354, 11.728], [-6.727, 2.141, 11.775], [-9.163, 5.244, 11.71], [-1.994, 2.435, 11.905], [-4.89, 5.533, 12.098], [-11.897, 2.118, 12.3], [-11.548, 6.0, 12.735], [-4.502, 3.121, 13.025], [-7.172, 4.299, 13.289], [-0.208, 0.83, 13.416], [-3.041, 0.324, 13.513], [-10.009, 3.588, 13.594], [-5.962, 0.687, 13.943], [-13.069, 3.931, 13.99], [-8.768, 6.399, 14.218], [-1.787, 2.924, 14.518], [-8.293, 2.184, 14.59], [-1.449, 5.332, 14.747], [-11.047, 1.4, 15.048], [-3.977, 1.975, 15.084], [-10.959, 5.413, 15.032], [-3.882, 4.771, 15.251], [-13.579, 2.061, 15.604], [-6.726, 5.429, 15.605], [-6.237, 2.994, 15.691], [-13.259, 6.163, 15.819], [-8.931, 4.174, 16.208], [-2.05, 0.682, 16.273], [-11.836, 3.65, 16.548], [-5.006, 0.347, 16.654], [-7.912, 0.812, 16.795], [-0.814, 3.937, 16.97], [-10.565, 6.266, 17.368], [-3.542, 2.935, 17.347], [-10.183, 2.123, 17.542], [-3.266, 5.379, 17.665], [-12.82, 5.33, 18.107], [-5.868, 2.145, 18.058], [-12.846, 1.4, 18.031], [-5.834, 4.638, 18.07], [-8.57, 5.4, 18.58], [-1.553, 2.08, 18.604], [-8.157, 2.976, 18.71], [-1.176, 6.217, 18.769], [-10.834, 4.066, 19.259], [-3.883, 0.8, 19.271], [-13.764, 3.593, 19.655], [-6.816, 0.324, 19.469], [-9.737, 0.827, 19.903], [-2.767, 4.064, 19.893], [-12.388, 6.282, 20.339], [-5.494, 2.943, 20.407], [-12.013, 2.128, 20.601], [-5.087, 5.367, 20.533], [-0.744, 5.43, 21.104], [-7.786, 2.067, 21.003], [-0.786, 1.35, 21.105], [-7.789, 4.669, 21.046], [-10.374, 5.394, 21.573], [-3.386, 2.099, 21.502], [-10.034, 2.976, 21.874], [-3.08, 6.219, 21.8], [-12.664, 4.176, 22.257], [-5.818, 0.65, 22.152], [-1.627, 3.63, 22.496], [-8.69, 0.358, 22.586], [-11.575, 0.725, 22.886], [-4.558, 3.982, 22.87]]}}, {"contact_face": "(10-11)", "contact_strains_percent": [2.9, -1.8], "area_angstrom2": 91.3, "formula": "Cd36Ge24Pd57Te36", "electron_barrier_eV": 0.29, "hole_barrier_eV": 0.95, "interface_energy_J_per_m2": 0.82, "k_mesh": [4, 2, 1], "largest_force_eV_per_angstrom": 0.049, "relaxation_settled": true, "thickest_mixed_layer_angstrom": 0.0, "contact_atoms": 81, "contact_atoms_over_3.6_angstrom_from_the_semiconductors": 54, "structure_from_the_learned_potential": {"lattice_angstrom": [[0.0, 6.561, 0.0], [-13.917, 0.0, 0.0], [-0.25, 0.146, 41.272]], "species": ["Pd", "Pd", "Ge", "Ge", "Pd", "Ge", "Pd", "Ge", "Ge", "Ge", "Pd", "Pd", "Pd", "Pd", "Pd", "Pd", "Pd", "Pd", "Pd", "Cd", "Pd", "Te", "Te", "Cd", "Te", "Cd", "Te", "Cd", "Cd", "Cd", "Te", "Te", "Te", "Cd", "Te", "Te", "Cd", "Cd", "Te", "Te", "Te", "Cd", "Cd", "Cd", "Te", "Te", "Te", "Cd", "Cd", "Cd", "Te", "Te", "Te", "Cd", "Cd", "Cd", "Te", "Te", "Te", "Cd", "Cd", "Cd", "Te", "Te", "Te", "Cd", "Cd", "Cd", "Te", "Te", "Te", "Cd", "Cd", "Cd", "Te", "Te", "Te", "Cd", "Cd", "Cd", "Te", "Cd", "Te", "Cd", "Cd", "Te", "Te", "Cd", "Te", "Cd", "Te", "Cd", "Pd", "Pd", "Pd", "Pd", "Pd", "Pd", "Pd", "Pd", "Pd", "Ge", "Ge", "Ge", "Pd", "Ge", "Pd", "Ge", "Ge", "Pd", "Pd", "Pd", "Pd", "Pd", "Pd", "Pd", "Pd", "Pd", "Pd", "Ge", "Ge", "Ge", "Ge", "Pd", "Pd", "Ge", "Ge", "Pd", "Pd", "Pd", "Pd", "Pd", "Pd", "Pd", "Pd", "Pd", "Pd", "Ge", "Ge", "Ge", "Ge", "Pd", "Pd", "Ge", "Ge", "Pd", "Pd", "Pd", "Pd", "Pd", "Pd", "Pd", "Pd"], "cartesian_positions_angstrom": [[-10.955, 1.338, -18.05], [-3.999, 4.51, -17.995], [-4.403, 2.082, -17.926], [-11.272, 5.418, -17.862], [-1.616, 2.788, -17.509], [-1.696, 5.356, -17.374], [-8.746, 6.066, -17.199], [-8.721, 2.11, -17.157], [-13.098, 2.086, -16.939], [-6.07, 5.305, -16.781], [-6.469, 1.164, -16.675], [-13.353, 4.518, -16.694], [-3.739, 0.261, -16.305], [-10.523, 3.657, -16.188], [-0.907, 0.534, -15.902], [-7.669, 3.805, -15.68], [-11.87, 0.089, -15.698], [-4.815, 3.248, -15.586], [-2.219, 4.519, -15.17], [-9.481, 5.708, -14.559], [-13.631, 2.652, -14.541], [-2.492, 2.042, -14.348], [-11.061, 2.056, -14.109], [-4.639, 5.66, -14.102], [-6.593, 1.857, -14.032], [-13.676, 5.45, -14.069], [-9.28, 5.043, -11.746], [-7.023, 3.365, -11.611], [-2.349, 3.244, -11.593], [-11.497, 3.253, -11.528], [-4.642, 4.913, -11.436], [-13.889, 4.786, -11.399], [-6.981, 1.681, -9.316], [-9.24, 6.544, -9.327], [-2.307, 1.626, -9.275], [-11.555, 1.612, -9.251], [-13.894, 0.035, -9.187], [-4.662, 0.083, -9.176], [0.014, 4.895, -6.932], [-9.265, 4.937, -6.986], [-4.651, 4.909, -6.944], [-11.562, 3.283, -6.944], [-6.974, 3.267, -6.955], [-2.321, 3.286, -6.952], [-11.598, 1.64, -4.639], [-6.959, 1.64, -4.639], [-2.32, 1.64, -4.639], [-9.278, 0.0, -4.639], [-4.639, 0.0, -4.639], [0.0, 0.0, -4.639], [-9.278, 4.92, -2.32], [-4.639, 4.92, -2.32], [0.0, 4.92, -2.32], [-6.959, 3.28, -2.32], [-2.32, 3.28, -2.32], [-11.598, 3.28, -2.32], [-6.959, 1.64, 0.0], [-2.32, 1.64, 0.0], [-11.598, 1.64, 0.0], [-4.639, 0.0, 0.0], [0.0, 0.0, 0.0], [-9.278, 0.0, 0.0], [-4.639, 4.92, 2.32], [0.0, 4.92, 2.32], [-9.278, 4.92, 2.32], [-2.32, 3.28, 2.32], [-11.598, 3.28, 2.32], [-6.959, 3.28, 2.32], [-2.32, 1.64, 4.639], [-11.598, 1.64, 4.639], [-6.959, 1.64, 4.639], [0.0, 0.0, 4.639], [-9.278, 0.0, 4.639], [-4.639, 0.0, 4.639], [-0.018, 4.92, 6.978], [-9.241, 4.95, 6.967], [-4.66, 4.89, 6.943], [-11.579, 3.386, 6.859], [-6.961, 3.251, 6.975], [-2.334, 3.289, 6.946], [-2.364, 1.422, 9.115], [-9.222, 0.149, 9.182], [-11.583, 1.721, 9.151], [-13.824, 6.561, 9.284], [-4.771, 6.453, 9.286], [-6.94, 1.755, 9.39], [-9.608, 5.258, 11.651], [-2.449, 2.24, 11.735], [-5.458, 5.238, 11.752], [-11.36, 2.665, 11.778], [-13.636, 5.55, 12.064], [-6.698, 2.497, 12.2], [-13.827, 1.521, 12.79], [-11.323, 0.16, 13.18], [-4.302, 3.477, 13.328], [-8.483, 0.629, 13.317], [-1.463, 4.09, 13.456], [-5.603, 0.395, 13.819], [-12.528, 3.813, 13.903], [-2.827, 1.364, 14.31], [-9.752, 4.57, 14.28], [-3.233, 5.536, 14.452], [-10.06, 2.148, 14.446], [-7.498, 5.486, 14.807], [-7.504, 2.887, 14.859], [-0.618, 2.314, 14.933], [-0.646, 6.255, 15.062], [-4.935, 2.224, 15.464], [-11.798, 5.56, 15.546], [-12.209, 1.445, 15.557], [-5.284, 4.689, 15.688], [-2.61, 3.636, 16.093], [-9.547, 0.256, 16.099], [-6.675, 0.675, 16.454], [-13.588, 4.021, 16.505], [-10.636, 3.565, 16.738], [-3.74, 0.324, 16.805], [-7.976, 4.648, 17.171], [-1.042, 1.448, 17.241], [-8.319, 2.229, 17.46], [-1.385, 5.562, 17.444], [-5.729, 5.516, 17.978], [-12.636, 2.245, 17.911], [-5.71, 2.928, 17.961], [-12.662, 6.278, 17.921], [-9.964, 5.508, 18.436], [-3.081, 2.246, 18.447], [-10.358, 1.382, 18.619], [-3.418, 4.68, 18.621], [-7.706, 0.246, 19.148], [-0.728, 3.575, 19.117], [-4.782, 0.705, 19.482], [-11.689, 4.01, 19.387], [-8.759, 3.538, 19.767], [-1.825, 0.304, 19.726], [-6.109, 4.641, 20.274], [-13.034, 1.42, 20.246], [-6.484, 2.211, 20.491], [-13.406, 5.544, 20.37], [-3.828, 5.502, 20.945], [-10.734, 2.267, 20.916], [-3.79, 2.959, 20.923], [-10.758, 6.241, 20.943], [-8.129, 5.529, 21.46], [-1.177, 2.253, 21.378], [-8.487, 1.389, 21.756], [-1.513, 4.71, 21.58], [-5.832, 0.243, 22.153], [-12.711, 3.675, 22.05], [-2.878, 0.703, 22.37], [-9.79, 3.99, 22.442], [-6.924, 3.583, 22.816], [-13.838, 0.28, 22.738]]}, "structure_relaxed_in_r2scan": {"lattice_angstrom": [[0.0, 6.561, 0.0], [-13.917, 0.0, 0.0], [-0.281, 0.159, 41.268]], "species": ["Pd", "Pd", "Ge", "Ge", "Pd", "Ge", "Pd", "Ge", "Ge", "Ge", "Pd", "Pd", "Pd", "Pd", "Pd", "Pd", "Pd", "Pd", "Pd", "Cd", "Pd", "Te", "Te", "Cd", "Te", "Cd", "Te", "Cd", "Cd", "Cd", "Te", "Te", "Te", "Cd", "Te", "Te", "Cd", "Cd", "Te", "Te", "Te", "Cd", "Cd", "Cd", "Te", "Te", "Te", "Cd", "Cd", "Cd", "Te", "Te", "Te", "Cd", "Cd", "Cd", "Te", "Te", "Te", "Cd", "Cd", "Cd", "Te", "Te", "Te", "Cd", "Cd", "Cd", "Te", "Te", "Te", "Cd", "Cd", "Cd", "Te", "Te", "Te", "Cd", "Cd", "Cd", "Te", "Cd", "Te", "Cd", "Cd", "Te", "Te", "Cd", "Te", "Cd", "Te", "Cd", "Pd", "Pd", "Pd", "Pd", "Pd", "Pd", "Pd", "Pd", "Pd", "Ge", "Ge", "Ge", "Pd", "Ge", "Pd", "Ge", "Ge", "Pd", "Pd", "Pd", "Pd", "Pd", "Pd", "Pd", "Pd", "Pd", "Pd", "Ge", "Ge", "Ge", "Ge", "Pd", "Pd", "Ge", "Ge", "Pd", "Pd", "Pd", "Pd", "Pd", "Pd", "Pd", "Pd", "Pd", "Pd", "Ge", "Ge", "Ge", "Ge", "Pd", "Pd", "Ge", "Ge", "Pd", "Pd", "Pd", "Pd", "Pd", "Pd", "Pd", "Pd"], "cartesian_positions_angstrom": [[-10.974, 1.326, -18.047], [-3.978, 4.49, -17.994], [-4.42, 2.069, -17.952], [-11.28, 5.41, -17.895], [-1.613, 2.77, -17.522], [-1.686, 5.372, -17.39], [-8.779, 6.068, -17.233], [-8.725, 2.085, -17.166], [-13.124, 2.098, -17.016], [-6.051, 5.293, -16.826], [-6.46, 1.147, -16.71], [-13.346, 4.526, -16.683], [-3.72, 0.232, -16.311], [-10.552, 3.636, -16.188], [-0.893, 0.544, -15.895], [-7.664, 3.81, -15.723], [-11.805, 0.061, -15.693], [-4.834, 3.256, -15.564], [-2.18, 4.448, -15.196], [-9.462, 5.651, -14.583], [-13.7, 2.713, -14.586], [-2.565, 2.0, -14.34], [-11.184, 2.086, -14.106], [-4.603, 5.617, -14.1], [-6.6, 1.879, -14.035], [-13.667, 5.492, -14.061], [-9.249, 5.061, -11.725], [-6.999, 3.354, -11.628], [-2.333, 3.221, -11.652], [-11.469, 3.292, -11.508], [-4.615, 4.909, -11.42], [-13.889, 4.795, -11.378], [-6.973, 1.69, -9.303], [-9.236, 6.553, -9.312], [-2.307, 1.642, -9.278], [-11.554, 1.618, -9.246], [-13.906, 0.043, -9.193], [-4.655, 0.088, -9.184], [0.015, 4.906, -6.927], [-9.265, 4.935, -6.975], [-4.643, 4.916, -6.941], [-11.568, 3.286, -6.952], [-6.967, 3.277, -6.958], [-2.316, 3.289, -6.961], [-11.598, 1.64, -4.639], [-6.959, 1.64, -4.639], [-2.32, 1.64, -4.639], [-9.278, 0.0, -4.639], [-4.639, 0.0, -4.639], [0.0, 0.0, -4.639], [-9.278, 4.92, -2.32], [-4.639, 4.92, -2.32], [0.0, 4.92, -2.32], [-6.959, 3.28, -2.32], [-2.32, 3.28, -2.32], [-11.598, 3.28, -2.32], [-6.959, 1.64, 0.0], [-2.32, 1.64, 0.0], [-11.598, 1.64, 0.0], [-4.639, 0.0, 0.0], [0.0, 0.0, 0.0], [-9.278, 0.0, 0.0], [-4.639, 4.92, 2.32], [0.0, 4.92, 2.32], [-9.278, 4.92, 2.32], [-2.32, 3.28, 2.32], [-11.598, 3.28, 2.32], [-6.959, 3.28, 2.32], [-2.32, 1.64, 4.639], [-11.598, 1.64, 4.639], [-6.959, 1.64, 4.639], [0.0, 0.0, 4.639], [-9.278, 0.0, 4.639], [-4.639, 0.0, 4.639], [-0.012, 4.917, 6.967], [-9.239, 4.955, 6.959], [-4.658, 4.895, 6.942], [-11.574, 3.384, 6.867], [-6.961, 3.254, 6.981], [-2.332, 3.288, 6.956], [-2.351, 1.422, 9.114], [-9.233, 0.143, 9.196], [-11.595, 1.72, 9.144], [-13.821, 6.529, 9.305], [-4.784, 6.489, 9.276], [-6.958, 1.776, 9.387], [-9.559, 5.268, 11.653], [-2.453, 2.247, 11.744], [-5.447, 5.24, 11.736], [-11.395, 2.648, 11.78], [-13.572, 5.519, 12.036], [-6.685, 2.488, 12.252], [-13.834, 1.451, 12.841], [-11.292, 0.16, 13.142], [-4.293, 3.5, 13.329], [-8.488, 0.641, 13.351], [-1.432, 4.107, 13.443], [-5.608, 0.377, 13.829], [-12.536, 3.796, 13.91], [-2.821, 1.381, 14.318], [-9.757, 4.576, 14.31], [-3.195, 5.561, 14.469], [-10.078, 2.147, 14.474], [-7.493, 5.477, 14.832], [-7.51, 2.901, 14.911], [-0.619, 2.334, 14.959], [-0.63, 6.242, 15.074], [-4.921, 2.224, 15.467], [-11.781, 5.558, 15.566], [-12.213, 1.429, 15.551], [-5.256, 4.693, 15.687], [-2.566, 3.656, 16.076], [-9.509, 0.275, 16.118], [-6.644, 0.672, 16.459], [-13.547, 4.027, 16.515], [-10.62, 3.53, 16.747], [-3.742, 0.348, 16.801], [-7.97, 4.628, 17.187], [-1.039, 1.428, 17.234], [-8.307, 2.209, 17.484], [-1.377, 5.542, 17.444], [-5.711, 5.529, 17.98], [-12.631, 2.245, 17.927], [-5.709, 2.947, 17.926], [-12.676, 6.299, 17.939], [-9.955, 5.5, 18.441], [-3.056, 2.252, 18.436], [-10.362, 1.363, 18.635], [-3.419, 4.67, 18.605], [-7.704, 0.227, 19.14], [-0.714, 3.575, 19.106], [-4.782, 0.748, 19.476], [-11.702, 4.043, 19.396], [-8.789, 3.525, 19.779], [-1.842, 0.275, 19.728], [-6.125, 4.623, 20.252], [-13.049, 1.422, 20.27], [-6.53, 2.209, 20.458], [-13.442, 5.555, 20.378], [-3.85, 5.506, 20.922], [-10.759, 2.274, 20.915], [-3.798, 2.982, 20.91], [-10.757, 6.26, 20.965], [-8.15, 5.506, 21.451], [-1.227, 2.238, 21.344], [-8.5, 1.366, 21.752], [-1.535, 4.684, 21.586], [-5.846, 0.236, 22.134], [-12.721, 3.703, 22.067], [-2.93, 0.714, 22.356], [-9.826, 3.977, 22.446], [-6.971, 3.594, 22.793], [-13.907, 0.283, 22.734]]}}], "notes_on_the_results": {"notes": ["in cell 2 the two interfaces together are rich in the semiconductor's anions, as the search could choose among a face's endings and add atoms; a real contact with fewer to draw on could have another barrier", "the search could add or remove atoms at the chemical potentials given, as if from a reservoir, and the interface energy includes what that gained; had the two crystals been their only source, with pure elements left over, the same cells would give 1.15 J/m², or less if those elements reacted in turn", "the calculated gap is 0.2 to 0.4 eV narrower than the measured one"]}, "run_times": ["structure search with the learned potential PET-MAD, 5 runs (149 to 172 atoms): 678 to 1,029 s each on 16 vCPUs (AMD EPYC).", "r²SCAN relaxation in our DFT code, 3 runs (149 to 159 atoms): 337 to 435 s each on 16 vCPUs (AMD EPYC, Intel Xeon).", "r²SCAN single point in our DFT code (159 atoms): 515 s on 60 vCPUs (Intel Xeon).", "r²SCAN relaxation in our DFT code (165 atoms): 184 s on 60 vCPUs (AMD EPYC).", "r²SCAN single point in our DFT code, 3 runs (149 to 165 atoms): 155 to 207 s each on 60 vCPUs (Intel Xeon)."]}